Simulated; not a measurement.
{"formula": "SrIn5Al", "space_group": "P4/mmm", "property": "relaxed structure and formation energy", "method": {"name": "r²SCAN", "program": "dft", "known_error": "On alloys and other crystals with few anions or none in our tests, it missed measured formation enthalpies by 0.05 eV per atom and volumes by 1.5% on average. Its competing phases and elements may have used any of our builds. Put on one zero, their energies agreed within 0.13 meV per atom in nine of ten, but about one magnetic run in fifty ended in another state."}, "notes": ["A learned potential took the relaxation's first steps, and DFT finished it. No distortion of lower symmetry was looked for, except any that an order of spins or orbitals brings, so the crystal may be unstable against one.", "The hull is built from a list of measured and predicted phases of these elements, in the same method. Most of those were relaxed by a learned potential and then loosely by DFT, which in a few left the potential's cell as it was.", "The states at the Fermi level are averaged over about 0.1 eV.", "A label such as In1 counts that element's sites, in the structure's order.", "The formation energy is relative to fcc Sr (ferromagnetic in r²SCAN, unlike the real metal; the moments lower that metal by about 8 meV per Sr atom), tetragonal In and fcc Al.", "Our list of phases has no other structure of this formula, so none was compared."], "values": {"formation_energy_eV_per_atom": -0.209, "energy_above_hull_meV_per_atom": 85, "cohesive_energy_eV_per_atom": 2.69, "band_gap_eV": 0.0, "states_at_fermi_level_per_eV_per_atom": 0.38, "unenhanced_sommerfeld_coefficient_mJ_per_K2_per_mol_of_atoms": 0.9, "density_g_per_cm3": 6.1, "volume_Å3_per_atom": 26.8, "magnetic_order": "none", "dimensions_of_bonding": 3, "is_polar": false, "nearest_neighbours_Å": {"In–Al": 2.92, "In–In": 3.11, "Sr–In": 3.37}, "neighbours": {"Sr": "12 In (8 at 3.37 and 4 at 3.49 Å)", "In1": "8 In at 3.37 Å and 4 Sr at 3.49 Å [cuboctahedron]", "In2": "2 Al at 2.92 Å, 7 In (1 at 3.11, 2 at 3.37 and 4 at 3.49 Å) and 2 Sr at 3.37 Å", "Al": "8 In at 2.92 Å [cube]"}, "shortest_distances_of_other_pairs_Å": {"Sr–Al": 3.85}, "lowest_mixture_of_other_formulas": [{"formula": "SrIn6", "space_group": "P4/nbm", "share_of_atoms": 0.5, "formation_energy_eV_per_atom": -0.297, "structure_is_from": "Alexandria"}, {"formula": "SrIn4", "space_group": "I4/mmm", "share_of_atoms": 0.357, "formation_energy_eV_per_atom": -0.407, "structure_is_from": "the Materials Project"}, {"formula": "Al", "share_of_atoms": 0.143}], "energy_above_that_mixture_meV_per_atom": 85}, "structure": {"cell": {"a": 4.933, "c": 7.709}, "sites": [["Sr", "1a", 0, 0, 0], ["In", "1c", 0.5, 0.5, 0], ["In", "4i", 0, 0.5, 0.2982], ["Al", "1b", 0, 0, 0.5]], "relaxed_in": "r²SCAN", "before_relaxation": {"source": "a calculated one from the Alexandria database", "space_group": "P4/mmm", "cell": {"a": 4.974, "c": 7.784}, "sites": [["Sr", "1a", 0, 0, 0], ["In", "1c", 0.5, 0.5, 0], ["In", "4i", 0, 0.5, 0.2973], ["Al", "1b", 0, 0, 0.5]]}}, "notes_on_the_results": {"notes": ["No moments survive from a start with parallel spins."]}, "run_times": {"relaxation_and_ground_state": ["The learned potential PET-MAD, first guess at the structure, which DFT may not use (7 atoms): 12 s on 4 vCPUs (AMD EPYC).", "r²SCAN single point, 4 runs (7 atoms): from 4 s (75 k-points, spin-polarised) to 15 s (490 k-points) on 4 vCPUs, summing to 41 s.", "r²SCAN relaxation (7 atoms, 192 k-points, 6 steps): 19 s on 4 vCPUs (Intel Xeon).", "r²SCAN single point with band energies (7 atoms, 256 k-points, bands at 144 k-points): 9 s on 4 vCPUs (AMD EPYC).", "Together these used 5.4 vCPU-minutes."]}}